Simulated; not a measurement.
{"formula": "Sr2Zn3In5", "space_group": "P-4m2", "property": "relaxed structure and formation energy", "method": {"name": "r²SCAN", "program": "dft", "known_error": "On alloys and other crystals with few anions or none in our tests, it missed measured formation enthalpies by 0.05 eV per atom and volumes by 1.5% on average. Its competing phases and elements may have used any of our builds. Put on one zero, their energies agreed within 0.13 meV per atom in nine of ten, but about one magnetic run in fifty ended in another state."}, "notes": ["A learned potential took the relaxation's first steps, and DFT finished it. No distortion of lower symmetry was looked for, except any that an order of spins or orbitals brings, so the crystal may be unstable against one.", "The hull is built from a list of measured and predicted phases of these elements, in the same method. Most of those were relaxed by a learned potential and then loosely by DFT, which in a few left the potential's cell as it was.", "The states at the Fermi level are averaged over about 0.1 eV.", "A label such as Zn1 counts that element's sites, in the structure's order.", "The formation energy is relative to fcc Sr (ferromagnetic in r²SCAN, unlike the real metal; the moments lower that metal by about 8 meV per Sr atom), hcp Zn and tetragonal In."], "structure": {"cell": {"a": 4.577, "c": 11.961}, "sites": [["Sr", "2g", 0, 0.5, 0.2287], ["Zn", "1a", 0, 0, 0], ["Zn", "2g", 0, 0.5, 0.8807], ["In", "1b", 0.5, 0.5, 0], ["In", "1c", 0.5, 0.5, 0.5], ["In", "1d", 0, 0, 0.5], ["In", "2g", 0, 0.5, 0.6592]], "relaxed_in": "r²SCAN", "before_relaxation": {"source": "a calculated one from the Alexandria database", "space_group": "P-4m2", "cell": {"a": 4.678, "c": 11.851}, "sites": [["Sr", "2g", 0, 0.5, 0.2301], ["Zn", "1a", 0, 0, 0], ["Zn", "2g", 0, 0.5, 0.8824], ["In", "1b", 0.5, 0.5, 0], ["In", "1c", 0.5, 0.5, 0.5], ["In", "1d", 0, 0, 0.5], ["In", "2g", 0, 0.5, 0.6591]]}}, "values": {"formation_energy_eV_per_atom": -0.367, "energy_above_hull_meV_per_atom": 52, "cohesive_energy_eV_per_atom": 2.37, "band_gap_eV": 0.0, "states_at_fermi_level_per_eV_per_atom": 0.31, "unenhanced_sommerfeld_coefficient_mJ_per_K2_per_mol_of_atoms": 0.74, "density_g_per_cm3": 6.26, "volume_Å3_per_atom": 25.06, "magnetic_order": "none", "dimensions_of_bonding": 3, "is_polar": false, "nearest_neighbours_Å": {"Zn–In": 2.65, "Zn–Zn": 2.7, "In–In": 2.98, "Sr–Zn": 3.49}, "neighbours": {"Sr": "6 Zn (4 at 3.49 and 2 at 3.57 Å) and 10 In (4 at 3.50, 2 at 3.57 and 4 at 3.97 Å)", "Zn1": "4 Zn at 2.70 Å, 4 In at 3.24 Å and 4 Sr at 3.57 Å [distorted cuboctahedron]", "Zn2": "3 In (1 at 2.65 and 2 at 2.70 Å), 2 Zn at 2.70 Å and 4 Sr at 3.49 Å", "In1": "8 Zn (4 at 2.70 and 4 at 3.24 Å) and 4 Sr at 3.57 Å [distorted cuboctahedron]", "In2 and In3": "8 In at 2.98 to 3.24 Å and 4 Sr at 3.97 Å [distorted cuboctahedron]", "In4": "1 Zn at 2.65 Å, 4 In at 2.98 Å and 4 Sr at 3.50 Å"}, "lowest_mixture_of_other_formulas": [{"formula": "SrZnIn3", "space_group": "I4mm", "share_of_atoms": 0.636, "formation_energy_eV_per_atom": -0.421, "structure_is_from": "the Materials Project"}, {"formula": "Sr4Zn51", "space_group": "R-3", "share_of_atoms": 0.186, "formation_energy_eV_per_atom": -0.219, "structure_is_from": "the Materials Project"}, {"formula": "SrIn2", "space_group": "P6_3/mmc", "share_of_atoms": 0.178, "formation_energy_eV_per_atom": -0.621, "structure_is_from": "the Materials Project"}], "energy_above_that_mixture_meV_per_atom": 52}, "notes_on_the_results": {"notes": ["Another structure of this formula, one from Alexandria in space group Ibam, lies 29 meV per atom below the crystal. That structure has a formation energy of −0.396 eV per atom and 24.8 Å³ per atom, and is listed with 20 atoms in its primitive cell. On its own mesh of k-points, that structure's gap is zero in r²SCAN.", "No lower state came from starting with parallel spins."]}, "run_times": {"relaxation_and_ground_state": ["The learned potential PET-MAD, first guess at the structure, which DFT may not use (10 atoms): 10 s on 4 vCPUs (AMD EPYC).", "r²SCAN single point, 5 runs (10 atoms): from 11 s (128 k-points, light settings) to 34 s (384 k-points) on 4 vCPUs, summing to 97 s.", "r²SCAN relaxation (10 atoms, 144 k-points, 4 steps): 28 s on 4 vCPUs (Intel Xeon).", "r²SCAN relaxation (10 atoms, 384 k-points, 5 steps): 19 s on 16 vCPUs (AMD EPYC).", "r²SCAN single point with band energies (10 atoms, 196 k-points, bands at 101 k-points): 11 s on 16 vCPUs (AMD EPYC).", "Together these used 17 vCPU-minutes."]}}